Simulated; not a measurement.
{"material": "amorphous Zn₅₆Ge₂₄In₂₀ oxide", "nominal_atomic_percent": {"Ge": 10.26, "In": 8.55, "O": 57.26, "Zn": 23.93}, "how_its_cells_were_made": "The learned potential PET-MAD-S 1.6 cooled 6 melts of about 98 atoms (starting temperature 3300 to 3700 K) at 72 to 81 K/ps, with its pressure corrected to DFT's, to 45% of their starting temperature, and then to 300 K in a few ps. VASP, in r²SCAN+rVV10 without spin, then relaxed each glass's atoms and volume at 0 K. Springs kept the hot anions from pairing. So fast a quench leaves more disorder than a real glass has, and the composition may really crystallise or unmix.", "cell": "Number 6 of 6. One cell's values scatter about the glass's.", "atoms_in_the_cell": {"Ge": 10, "In": 8, "O": 56, "Zn": 24}, "structure": {"method": "A learned potential's quench, last relaxed in r²SCAN+rVV10 by our DFT code.", "cubic_cell_side_angstrom": 10.718, "positions_angstrom": {"Ge": [[5.83, 10.21, 4.9], [2.54, 0.75, 0.02], [2.28, 0.57, 6.09], [1.39, 8.36, 10.12], [4.06, 9.0, 1.05], [7.05, 3.14, 3.22], [3.22, 4.4, 1.63], [9.99, 1.05, 0.09], [4.91, 5.85, 6.61], [9.37, 3.75, 7.35]], "In": [[10.57, 3.8, 2.0], [4.75, 3.5, 9.2], [4.87, 0.26, 8.25], [0.1, 5.91, 5.04], [6.41, 1.04, 0.58], [1.74, 5.77, 7.79], [9.0, 0.82, 3.3], [8.21, 4.14, 10.62]], "O": [[8.26, 3.94, 2.2], [0.89, 1.21, 6.91], [7.14, 5.92, 10.41], [8.85, 6.79, 4.26], [9.57, 5.59, 0.87], [3.72, 7.08, 7.33], [6.73, 2.75, 10.09], [6.56, 6.48, 6.47], [1.18, 1.4, 9.89], [10.7, 2.03, 3.11], [8.28, 4.53, 8.46], [0.43, 9.16, 8.98], [3.39, 6.03, 2.25], [4.52, 4.2, 6.23], [0.2, 6.8, 6.94], [3.1, 2.08, 5.9], [6.57, 6.86, 2.37], [5.97, 9.97, 6.65], [5.61, 2.13, 7.73], [0.23, 3.94, 8.1], [4.53, 4.44, 0.44], [1.9, 10.5, 4.57], [9.92, 9.68, 3.49], [0.61, 7.86, 0.88], [7.75, 2.02, 4.33], [2.82, 9.63, 10.47], [3.2, 10.21, 7.19], [4.83, 7.78, 0.05], [9.73, 9.51, 6.27], [2.87, 0.92, 1.73], [1.7, 4.73, 5.91], [2.73, 3.98, 8.63], [8.34, 8.73, 0.85], [0.59, 5.3, 3.13], [8.47, 0.88, 1.22], [2.94, 8.64, 2.28], [5.25, 5.45, 8.47], [2.18, 6.87, 9.6], [9.98, 2.85, 0.08], [1.29, 7.6, 4.29], [9.28, 4.5, 5.77], [5.41, 10.04, 1.53], [8.84, 2.07, 7.28], [0.32, 0.02, 1.09], [7.25, 9.77, 3.92], [8.4, 7.81, 8.83], [6.51, 10.68, 9.48], [4.04, 1.34, 9.96], [5.9, 2.32, 2.15], [9.21, 0.39, 9.36], [1.73, 3.89, 0.88], [5.12, 1.05, 4.53], [4.68, 8.93, 4.62], [6.38, 4.49, 4.12], [3.44, 3.45, 3.11], [4.12, 6.31, 4.92]], "Zn": [[5.62, 6.09, 0.78], [4.11, 6.79, 9.3], [1.17, 3.38, 9.78], [8.8, 7.04, 10.61], [9.96, 8.2, 7.74], [3.15, 4.45, 4.73], [6.89, 8.78, 2.14], [1.3, 0.67, 2.86], [1.77, 3.06, 7.02], [8.66, 8.66, 4.78], [8.46, 6.04, 2.47], [1.48, 6.86, 2.33], [7.44, 1.75, 8.52], [4.22, 1.67, 2.93], [3.16, 7.9, 4.07], [4.26, 8.69, 6.49], [7.7, 5.49, 5.26], [5.08, 2.42, 5.91], [0.48, 9.19, 4.96], [5.28, 6.04, 3.48], [9.98, 0.41, 7.49], [10.07, 9.12, 1.64], [7.21, 6.22, 8.41], [8.02, 9.5, 9.7]]}}, "density": {"method": "The volume that VASP's r²SCAN+rVV10 gave after the learned potential's quench.", "known_error": "It was 4% from the measured density (root mean square) in 45 oxide glasses and dense films.", "g_per_cm3": 5.54}, "thermal_conductivity": {"method": "Calculated by the harmonic theory of Allen and Feldman, in r²SCAN+rVV10 without spin, by our plane-wave PAW DFT code. That relaxed the cell's atoms again at its volume, to 0.003 eV/Å, and found its force constants by perturbation theory, at 500 eV and Γ. They were interpolated to 4×4×4 wavevectors, with the long-ranged forces of the Born charges. A mode's diffusivity sums its couplings to the others by the heat flux, and we gave that sum's delta function a Gaussian's standard deviation of 1 meV, which is four spacings of the lower half of the modes. The modes have Bose–Einstein statistics, and the structure is frozen at every temperature. Anharmonicity, the long free paths of sound waves, any electrons' heat and a film's interfaces are left out.", "known_error": "It usually reads low, and it failed its check on films. For about 55 bulk oxide glasses at room temperature, it gave a median 0.8 of the measured value, and 0.65 to 1.1 for eight in ten. About a quarter of those were measured as diffusivities, which we multiplied by our own heat capacities. For 19 oxide and nitride films the median was 0.8 too, but that range was 0.5 to 1.6, and it predicted the changes between one laboratory's films no better than assuming none. In–Zn and In–Ga–Zn oxides read 0.45 to 0.75, and no oxide of Hf or Zr could be checked. Other temperatures are nearly unchecked, and the cold values can be much lower still, as Si₃N₄'s was at 100 K.", "at_300_k_w_per_m_k": 0.702, "along_x_y_and_z_at_300_k_w_per_m_k": [0.682, 0.685, 0.739], "by_temperature_w_per_m_k": {"100 K": 0.428, "150 K": 0.545, "200 K": 0.619, "250 K": 0.668, "300 K": 0.702, "400 K": 0.742, "500 K": 0.764, "600 K": 0.777}}, "dielectric_response": {"method": "Perturbation theory in r²SCAN+rVV10 by our DFT code, on a shifted 2×2×2 mesh, with the ions' part from the harmonic modes at Γ. One soft mode can dominate that part in a cell.", "known_error": "These weren't themselves checked against measurements. In 356 oxide cells both constants were a median 2% above those of a method in VASP, whose static constant erred by about 25% against measured oxides. That one was 1.6 to 1.8 times too high for five of nine films with much La or Zr, and only 0.4 to 0.6 of the four highest measured constants, those of Nb₂O₅, SrTa₂O₆, LaLuO₃ and a bismuth borate.", "electronic_dielectric_constant": 3.89, "static_dielectric_constant": 13.6, "mean_born_charges_e": {"Ge": 3.32, "In": 3.2, "O": -1.96, "Zn": 2.13}}, "run_times": ["r²SCAN+rVV10 relaxation, perturbation theory with a field and Allen–Feldman sums in our DFT code (98 atoms): 624 s on 16 vCPUs (AMD EPYC)."]}